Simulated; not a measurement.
{"step": "AlCl3F* → AlCl2F* + Cl*", "face": "IrAl(110)", "about": "Part of a network of reactions for the thermal atomic layer deposition of IrAl on itself. The slab was cut from the crystal at rev-vdW-DF2's lattice (a = 3.006 Å), and is 6.5 Å thick, with its lowest 50% of atoms held and Al and Ir outermost. In rev-vdW-DF2 it had the lowest surface energy, by only 1 to 3%, of 8 endings of 5 low-index faces that aren't polar, each in its smallest cell, at chemical potentials midway between those of the film's equilibria with its two neighbouring solids. In rev-vdW-DF2's tests of this slab with Cl, CO and an adatom, a finer k-mesh than the energies' moved an energy of adsorption by up to 0.04 eV (2.2%), a wider cell (where the site was the same) by 0.02 eV (1.0%), and more held layers by 0.08 eV (4.1%), where the percentages are of those energies' mean size.", "method": "Plane-wave PAW DFT in our DFT code. rev-vdW-DF2 made the structures and vibrations, from starts that learned potentials proposed, and r²SCAN+rVV10, optB88-vdW and RPBE are single points on those structures. optB88-vdW is close kin to rev-vdW-DF2, so their agreement shows little, and RPBE has no dispersion, so it binds large fragments too weakly. A star marks what is adsorbed. Each fragment is alone in its cell on a clean face, where a film that grows is crowded and rough. Energies are electronic, with no zero-point energy unless they say so. The slab is Al32Ir32, with its lowest 32 atoms held, in a cell of 1.02 nm² by 25 Å, with a dipole correction. Its k-mesh is 2×2 shifted for structures and 3×3 for energies, which are extrapolated from a Gaussian smearing of 0.2 eV. Each energy had a search for lower electronic states. rev-vdW-DF2's also tested for a magnet, and the other methods have spin only where it found one. Wavenumbers are with the slab held still, so by the reduced mass the stretch of a bond to one of its atoms is too low, by up to about half where that atom is much the lighter. Reactants and products are each at their lowest found, and apart, from runs that aren't among those timed here. Atoms count as bonded within 1.22 times the sum of their covalent radii plus 0.1 Å, and hollows of different stacking aren't told apart.", "search": "The learned potential PET-MAD began 18 scans and 40 guesses with the bonds half made, and refined the lowest, which it also tried at 24 other places. Another learned potential climbed from 32 copies of the lowest tops. DFT tried 3 of the lowest paths, and a lower one may exist. Moves between sites and conformers are taken to be faster than the step. One calculator jumped between all these structures, which is the likely cause of any warning on its trajectory's energy.", "known_errors": ["Against 15 barriers of small molecules on Ru, Rh, Ir and NiAl, derived from measurements (three are those of functionals that match molecular beams, one of them RPBE), the mean absolute error was 0.41 eV (46% of the mean size) in rev-vdW-DF2, 0.50 (55%) in r²SCAN+rVV10, 0.35 (39%) in optB88-vdW and 0.16 (18%) in RPBE. On average rev-vdW-DF2 put the 7 from the gas 0.56 eV (77%) too low, the 5 splittings on the surface 0.29 eV (31%) too low and the 3 recombinations 0.28 eV (22%) too high. In rev-vdW-DF2, 29 differences between them of over 0.2 eV (0.87 on average) were 58% off, and 86% had the right sign. So rev-vdW-DF2 missed our pass mark (0.2 eV and 25%, with differences under 50% off and 85% right in sign). RPBE met it. Trends between faces are barely tested. No measured case had a halogen, a precursor or a large ligand, or was on Mo or a silicide.", "In all 26 whole reactions that were checked against tabulated enthalpies (of metal halides, carbonyls and RuO₄), all four methods put the way from the gaseous precursor to the film too far uphill, by a mean 1.6 to 1.9 eV a molecule (47% to 57% of the mean size). Their spread doesn't show this error, and how it's shared among the steps is unknown.", "A random 162 steps were searched again on PET-MAD alone, about three times as hard and from another seed. In rev-vdW-DF2 its top was over 0.1 eV lower (about 14% of a typical barrier) in 24, and that much higher in 11. Only 10 of the lower ones were converged saddles that lead to the products, and those were at most 0.5 eV lower.", "As a test of the program alone, VASP made r²SCAN+rVV10 single points on the same structures for 1099 steps of smaller fragments without spin. Its barriers differed from our DFT code's by a mean 0.004 eV (0.6% of their mean size), and by at most 0.03."], "outcome": "The top is a saddle that was converged on DFT's forces, with a negative curvature along its mode. DFT relaxations from its two sides gave the structures before and after it. Those could stop at 0.05 eV/Å, so either may be a shelf and no true minimum.", "top_above_the_reactants_eV": {"rev-vdW-DF2": 0.46, "r²SCAN+rVV10": 0.55, "optB88-vdW": 0.59, "RPBE": 0.7, "range": "0.24 eV, 42% of their mean size (0.13 eV without RPBE)"}, "reaction_energy_eV": {"rev-vdW-DF2": -0.47, "r²SCAN+rVV10": -0.44, "optB88-vdW": -0.4, "RPBE": -0.4, "range": "0.07 eV, 16% of their mean size (0.07 eV without RPBE)", "signs": "agree"}, "rates": {"about": "By transition-state theory, at kT/h over the highest in free energy of the top and the two sides, with no tunnelling, diffusion or count of equivalent paths. Where two fragments meet, a constant is per site, and is to be multiplied by both coverages. The adsorbate's atoms vibrate harmonically on a rigid slab, with imaginary modes and those under 50 cm⁻¹ raised to that, which understates the entropy of what is loosely bound.", "°C": [200, 300, 400], "forward": {"rev-vdW-DF2_zero_point_change_to_the_top_eV": -0.03, "rev-vdW-DF2_prefactor_over_the_top_at_300_°C_per_s": "4.9e+12", "log10_rate_constant_per_s": {"rev-vdW-DF2": [8.1, 8.9, 9.5], "r²SCAN+rVV10": [7.1, 8.1, 8.8], "optB88-vdW": [6.7, 7.8, 8.5], "RPBE": [5.5, 6.8, 7.7], "range": [2.6, 2.1, 1.8], "range_without_RPBE": [1.4, 1.1, 1.0]}}, "backward": {"rev-vdW-DF2_zero_point_change_to_the_top_eV": -0.02, "rev-vdW-DF2_prefactor_over_the_top_at_300_°C_per_s": "3.9e+12", "log10_rate_constant_per_s": {"rev-vdW-DF2": [2.8, 4.5, 5.8], "r²SCAN+rVV10": [2.2, 4.0, 5.3], "optB88-vdW": [2.2, 4.0, 5.3], "RPBE": [1.0, 3.0, 4.5], "range": [1.8, 1.5, 1.3], "range_without_RPBE": [0.6, 0.5, 0.5]}}}, "in_rev-vdW-DF2": {"apart": {"AlCl3F*": "Cl to 1 Ir (×2); F to 1 Al", "AlCl2F*": "Al to 1 Al and 1 Ir; Cl to 1 Ir; F to 1 Al", "Cl*": "Cl to 2 Al and 1 Ir"}, "along_the_path": {"before": {"eV_against_the_top_on_the_structures_mesh": -0.04, "parting_Al1–Cl3_Å": 2.33, "bonded": "Al to 1 Al and 1 Ir; Cl to 2 Al and 1 Ir; Cl to 1 Ir (×2)"}, "top": {"eV_against_the_top_on_the_structures_mesh": 0.0, "parting_Al1–Cl3_Å": 2.47, "bonded": "Al to 1 Al and 1 Ir; Cl to 1 Al; Cl to 1 Al and 1 Ir; Cl to 1 Ir"}, "after": {"eV_against_the_top_on_the_structures_mesh": -0.76, "parting_Al1–Cl3_Å": 3.41, "bonded": "Al to 1 Al and 1 Ir; Cl to 1 Al; Cl to 1 Al and 1 Ir; Cl to 1 Ir"}}, "at_the_top": {"bonds_to_the_slab_Å": {"Al1–Ir(s)": [2.5], "Al1–Al(s)": [2.93], "Cl2–Al(s)": [2.47], "Cl3–Ir(s)": [2.51], "Cl3–Al(s)": [2.84], "Cl4–Ir(s)": [2.6]}, "own_bonds_Å": {"Al1–Cl2": 2.53, "Al1–Cl3": 2.47, "Al1–Cl4": 2.29, "Al1–F5": 1.66}, "bader_charge_e": -0.57, "bader_charges_e": {"Al1": 2.3, "Cl2": -0.71, "Cl3": -0.64, "Cl4": -0.66, "F5": -0.86}, "work_function_eV": {"clean": 5.22, "with_it": 5.74}, "d_band_centre_of_the_bonded_atoms_when_clean_eV": -1.69, "largest_move_of_a_slab_atom_Å": 0.22, "wavenumbers_cm-1": "53i 44 65 75 94 128 141 148 167 185 217 243 266 333 808", "structure_Å": "Al1 0.00 0.00 2.18; Cl2 2.16 -1.30 2.11; Cl3 -1.92 1.55 2.09; Cl4 -1.12 -1.99 2.33; F5 0.42 0.61 3.67; Al(s) -1.71 -0.13 -0.20; Ir(s) 0.88 -0.06 -0.16; Al(s) 1.87 -2.63 0.05; Ir(s) -2.57 2.34 -0.20; Ir(s) -0.72 -2.59 -0.16"}}, "run_times": ["a search for a fragment's poses with the learned potential PET-MAD (69 atoms): 263 s on 16 vCPUs (AMD EPYC).", "a search for a step's saddles with the learned potential PET-MAD (69 atoms): 486 s on 16 vCPUs (Intel Xeon).", "rev-vdW-DF2 search for a saddle and its ends in our DFT code, with the learned potential PET-MAD choosing the steps, 2 runs (69 atoms): 387 to 847 s each on 16 vCPUs (AMD EPYC, Intel Xeon).", "rev-vdW-DF2 relaxation of a slab in our DFT code (64 atoms): 18 s on 16 vCPUs (AMD EPYC).", "rev-vdW-DF2 single point on a slab in our DFT code, with a search for lower electronic states, 3 runs (64 to 69 atoms): 13 to 183 s each on 16 vCPUs (AMD EPYC).", "r²SCAN+rVV10 single point on a slab in our DFT code, with a search for lower electronic states, 2 runs (64 to 69 atoms): 79 to 388 s each on 16 vCPUs (AMD EPYC, Intel Xeon).", "optB88-vdW single point on a slab in our DFT code, with a search for lower electronic states, 2 runs (64 to 69 atoms): 30 to 145 s each on 16 vCPUs (AMD EPYC, Intel Xeon).", "RPBE single point on a slab in our DFT code, with a search for lower electronic states, 2 runs (64 to 69 atoms): 19 to 112 s each on 16 vCPUs (AMD EPYC, Intel Xeon).", "searches for saddles and their ends with a learned potential, and not DFT (69 atoms): 5 s on one shared H100.", "rev-vdW-DF2 force constants of an adsorbate by finite differences in our DFT code (69 atoms): 263 s on 16 vCPUs (AMD EPYC)."]}